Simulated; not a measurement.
{"formula": "Ba3YBi2O9", "space_group": "P-3m1", "property": "electric field gradients and quadrupole couplings", "method": {"name": "r²SCAN", "program": "dft", "known_error": "In our tests on 74 crystals, 83 quadrupole couplings of various elements lay typically 10% from the measured ones, and within 25% four times in five, though small ones can be far off."}, "notes": ["The gradients are for atoms at rest. Vzz is the tensor's principal value of largest size. A coupling is the size of eQVzz/h, for the isotope's tabulated quadrupole moment Q (Stone, IAEA, INDC(NDS)-0833, 2021, and for Bi arXiv:2503.19488). A site's number counts its element's sites in the structure's order. The gradients are calculated with harder PAW data than usual, which can change the gradients at elements other than Bi by about a tenth.", "Spin–orbit coupling is left out, which can move the gradients at and beside Bi. In our tests it moved some heavy elements' by next to nothing, and Bi's in Bi₂Se₃ by over half."], "caution": "Some of these results are doubtful; see the notes after them.", "values": {"sites": {"Ba1": {"Vzz_1e21_V_per_m2": -0.35, "asymmetry": 0.0, "isotope": "137Ba", "quadrupole_coupling_size_MHz": 2.0, "highest_NQR_line_MHz": 0.998}, "Ba2": {"Vzz_1e21_V_per_m2": 0.18, "asymmetry": 0.0, "isotope": "137Ba", "quadrupole_coupling_size_MHz": 1.0, "highest_NQR_line_MHz": 0.5}, "Y": {"Vzz_1e21_V_per_m2": -1.77, "asymmetry": 0.0}, "Bi": {"Vzz_1e21_V_per_m2": -4.82, "asymmetry": 0.0, "Vzz_axis": "along c", "isotope": "209Bi", "quadrupole_coupling_size_MHz": 49.2, "highest_NQR_line_MHz": 8.2}, "O1": {"Vzz_1e21_V_per_m2": 13.2, "asymmetry": 0.0, "isotope": "17O", "quadrupole_coupling_size_MHz": 8.17, "highest_NQR_line_MHz": 2.45}, "O2": {"Vzz_1e21_V_per_m2": 6.67, "asymmetry": 0.01, "isotope": "17O", "quadrupole_coupling_size_MHz": 4.13, "highest_NQR_line_MHz": 1.24}}}, "structure": {"cell": {"a": 6.123, "c": 7.496}, "sites": [["Ba", "1a", 0, 0, 0], ["Ba", "2d", "1/3", "2/3", 0.3323], ["Y", "1b", 0, 0, 0.5], ["Bi", "2d", "1/3", "2/3", 0.8299], ["O", "3e", 0.5, 0, 0], ["O", "6i", 0.1701, 0.8299, 0.6709]], "relaxed_in": "r²SCAN", "starting_structure": "a calculated one from the Alexandria database"}, "ground_state": {"method": "r²SCAN", "program": "dft", "energy_above_hull_meV_per_atom": 31, "magnetic_order": "none"}, "notes_on_the_results": {"notes": ["By Löwdin's projections, Bi's p orbital along the axis of Vzz holds 0.58 electrons, and the two across it 0.56 each on average. These counts move charge from anions to cations, so they compare only between sites with like neighbours, and to about 0.03 electron. In our tests an imbalance of under 0.2 electron followed the gradient poorly.", "At Ba1, Ba2, Y, O1 and O2, a coarser mesh of k-points may change the gradient by up to a quarter, or by 0.04 × 10²¹ V/m² where it is small.", "The remaining notes are on the crystal's structure and ground state.", "By the formula's charges, its Bi has a partly filled s shell, so in the real crystal those ions may split into two valences and open a gap. In our tests BaBiO₃, SrBiO₃ and BiO₂ were metals with one Bi site, but had gaps in lower forms with two."]}, "run_times": {"this_property": ["r²SCAN single point with electric field gradients, 2 runs (15 atoms, 800 eV cutoff): 18 s (448 k-points) and 32 s (972 k-points) on 16 vCPUs (AMD EPYC).", "r²SCAN single point (15 atoms, 448 k-points): 10 s on 16 vCPUs (AMD EPYC).", "Together these used 16 vCPU-minutes."]}}